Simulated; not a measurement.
{"series": "Al(C2H5)2(hfac)* → Al(C2H5)2* + hfac* (hfac is hexafluoroacetylacetonate, C5HO2F6), on the clean faces of conductors", "what_changes": "the face", "about": "These values are gathered from the members' own records, and the series may have further members that aren't given here. A pair of members is compared in the methods that have both. The methods disagree on it if two put it in opposite orders, each by more than any stated margin, and it's otherwise too close to tell if one is within that margin. Signs are counted likewise. A percentage is null where the mean size is within the margin. Agreement between methods doesn't show that they're right.", "quantities": [{"quantity": "the reaction's energy, in eV", "methods_and_checks": ["Plane-wave PAW DFT. rev-vdW-DF2 made the structures and vibrations, from starts that learned potentials proposed, and r²SCAN+rVV10, optB88-vdW and RPBE are single points on those structures. optB88-vdW is close kin to rev-vdW-DF2, so their agreement shows little, and RPBE has no dispersion, so it binds large fragments too weakly. A star marks what is adsorbed. Each fragment is alone in its cell on a clean face, where a film that grows is crowded and rough. Energies are electronic, with no zero-point energy unless they say so. Against 9 binding energies of H, O and small molecules on Ru, Rh and Ir, derived from measurements, the mean absolute error was 0.33 eV (29% of the mean size) in rev-vdW-DF2, 0.49 (43%) in r²SCAN+rVV10, 0.33 (29%) in optB88-vdW and 0.29 (25%) in RPBE. In rev-vdW-DF2, all of them were too strong. RPBE's error is mostly that of NH₃ and two alkanes, which it binds too weakly or not at all. In rev-vdW-DF2, 7 differences between them of over 0.2 eV (0.61 on average) were 25% off, and 100% had the right sign. So rev-vdW-DF2 missed our pass mark (0.2 eV and 25%, with differences under 50% off and 85% right in sign). Trends between faces are barely tested. No measured case had a halogen, a precursor or a large ligand, or was on Mo or a compound. In all 26 whole reactions that were checked against tabulated enthalpies (of metal halides, carbonyls and RuO₄), all four methods put the way from the gaseous precursor to the film too far uphill, by a mean 1.6 to 1.9 eV a molecule (47% to 57% of the mean size). Their spread doesn't show this error, and how it's shared among the steps is unknown."], "members": [{"member": "η₂-CuAl(001)", "rev-vdW-DF2": 0.72, "r²SCAN+rVV10": 0.87, "optB88-vdW": 0.78, "RPBE": 0.44}, {"member": "θ-CuAl₂(001)", "note": "hfac* moves an atom of the slab by 0.89 Å, so it doesn't simply lie on the face as that was cut.", "rev-vdW-DF2": 0.25, "r²SCAN+rVV10": 0.24, "optB88-vdW": 0.31, "RPBE": 0.25}, {"member": "θ-CuAl₂(101)", "note": "hfac* moves an atom of the slab by 0.81 Å, so it doesn't simply lie on the face as that was cut.", "rev-vdW-DF2": 0.64, "r²SCAN+rVV10": 0.64, "optB88-vdW": 0.68, "RPBE": 0.71}]}, {"quantity": "the barrier, as the rise from the reactants to the highest of them, the top and the products, in eV"}]}